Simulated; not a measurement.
{"formula": "Ba2SrWO6", "space_group": "C2/m", "property": "point defect", "of": {"defect": "Ba vacancy"}, "method": {"name": "r²SCAN supercell at one k-point, searched from several starting structures in PBEsol, corrected for its size, and set against HSE06's band edges", "program": "VASP 6.6.1, with our DFT code for the band edges and the permittivity, and pydefect 0.10.1 for the correction"}, "notes": ["Charges from +2 to −2 were calculated, in a supercell of 60 atoms whose images lie 10.4 Å apart. There, at one mean-value k-point, away from Γ, VASP relaxed 40 defect structures with PBEsol, and then, with r²SCAN, the best at each charge that the defect held. A relaxation stops, often at its first step in the second functional, once it is predicted to gain under 4 meV more in the first or 8 meV in the second, and that gain is counted. One that runs out of steps may have up to 50 meV left. The size correction (after Kumagai and Oba) uses a static permittivity of 19 to 31 by axis.", "The band edges are HSE06's, by our DFT code, 4.3 eV apart. Aligned by the mean electrostatic potential, HSE06's valence-band top lies 0.72 eV below r²SCAN's, and its conduction-band bottom 0.35 eV above r²SCAN's, whose gap is 3.23 eV with the supercell's settings. These values leave out spin–orbit coupling, which narrows the ground state's gap by 0.02 eV. Unless it is said below, a deep level stays put while those edges move, so its depth changes by that edge's shift.", "Only the nearest neighbours are listed, so longer bonds may be left out.", "The remaining notes are on the crystal's structure and ground state.", "In a wide-gap oxide of Ti, V, Nb, Ta, Mo or W, the gap in r²SCAN is typically 0 to 15% below the measured edge of absorption, by our tests."], "caution": "Some of these results are doubtful; see the notes after them.", "values": {"stable_charges": null, "transition_levels": null, "formation_energy_with_fermi_level_at_valence_band_top_eV": null, "formation_energy_with_fermi_level_in_mid_gap_eV": null}, "structure": {"cell": {"a": 10.444, "b": 6.036, "c": 6.138, "beta": 125.03}, "sites": [["Ba", "4i", 0.2477, 0, 0.7409], ["Sr", "2a", 0, 0, 0], ["W", "2d", 0, 0.5, 0.5], ["O", "4i", 0.2815, 0, 0.2089], ["O", "8j", 0.0404, 0.2749, 0.3233]], "relaxed_in": "r²SCAN", "starting_structure": "a calculated one from the Materials Project"}, "ground_state": {"method": "r²SCAN", "program": "our DFT code", "energy_above_hull_meV_per_atom": 0, "magnetic_order": "none"}, "notes_on_the_results": {"notes": ["The defect's levels aren't settled, since at a charge of +2 the whole cell rearranged. Started from the same rearrangement, the perfect supercell gains nothing that matters in PBEsol, so the rearrangement is the defect's own, and reaches too far for this cell.", "The study goes on without counting those runs of the defect, so none of the numbers below is settled. As the Fermi level rises through the gap, the defect's charge goes from +1 to −1, then −2. (+1/−1) lies 1.19 eV above the valence-band top and 3.11 eV below the conduction-band bottom. It takes more than one electron at once (negative U), and there the charge 0 lies 0.45 eV higher. (−1/−2) lies 1.40 eV above the valence-band top and 2.90 eV below the conduction-band bottom: its hole traps itself on a pair of O that were 2.67 Å apart. That comes from the closed shell's own orbital, counted from the band edge, which avoids the self-interaction that spreads such a carrier. This level moves with that edge, so HSE06's shift is no part of its depth.", "At a charge of −2, its 9 nearest O (at first 2.69 to 3.26 Å away) move by 0.1 to 0.3 Å outwards. At a charge of +1, with one unpaired electron and 91% of the atoms' spin on two O, one O atom nearby moves 2.3 Å, and then has 1 O at 1.34 Å, while one other O atom moves 1.2 Å towards the site. At a charge of −1 the defect has the trapped hole. It is shared by two O, which close from 2.67 to 2.21 Å and hold 49% and 41% of its orbital.", "Formation energy, not settled: 1.06 eV with the Fermi level in mid-gap (1.58 eV at the valence-band top and −3.24 eV at the conduction-band bottom), under the conditions of growth that favour the defect most, with a chemical potential, counted from the element at 0 K, of −5.19 eV for Ba, in equilibrium with O₂ gas at 1000 K and 1 bar, solid Ba₂WO₅ from the Materials Project and solid Sr₇W₄O₁₉ from the Materials Project. Under the conditions that favour it least, it costs 3.99 eV more. Where the energy is below zero, the defect would form until it had moved the Fermi level.", "At a charge of +1 the defect can capture an electron from the conduction-band bottom, which frees 2.66 eV. Its luminescence isn't settled, since its levels aren't, so these numbers are only for information. The atoms then rearrange, by 19.0 amu^½ Å in mass-weighted distance, and give 1.47 eV to phonons, so the emission peaks at 1.19 eV. Of that relaxation, 0.39 eV is the correction for the cell's size, mostly for the ions' polarisation beyond it. The motion and its forces are only those within the cell. An atom moves by 1.5 Å or more, so that distance is too long if a like site lies nearer. By the forces that set off that motion, the phonons' mean energy is 85 meV, and so the Huang–Rhys factor is 17. That makes the band 0.83 eV wide at half its height in the cold, and 0.86 eV at 300 K. The two states' parabolas cross 0.24 eV up, which is the classical barrier to capture without light. Any error in HSE06's gap passes into these energies. This capture is at the level (+1/0), 1.64 eV above the valence-band top and 2.66 eV below the conduction-band bottom. That isn't among the levels above, since the state at a charge of 0 misses being stable by 0.45 eV where it comes nearest. In that state, its 9 nearest O (at first 2.69 to 3.26 Å away) move by up to 0.4 Å outwards and 0.5 Å inwards, and two O have formed a bond of 1.50 Å.", "At a charge of +2 and 0 at least one starting structure didn't settle, or rearranged the whole cell, and is left out. At a charge of 0 or above, the vacancy's holes can bond the anions around it in many ways. So further starting structures brought those anions together, or moved one towards the empty site. The most promising new structures, if any, were also relaxed in r²SCAN, and count where it finds them clearly lower. A still lower one isn't ruled out.", "These further numbers aren't settled. A state at a charge of +2 isn't counted, since the whole cell rearranged. If it is counted, then by r²SCAN's own states, at +2, +1, 0 and −2, without the trapped one, (+2/+1) lies 0.15 eV above the valence-band top."], "on_the_method": {"known_error": "This sort of defect wasn't checked systematically, but donors' levels deeper than 0.1 eV were 0.4 eV from measured ones on average, and anion vacancies' 0.6 eV; formation energies were 0.5 eV off for Schottky and Frenkel pairs, nearly all in halides, and a like calculation of neutral oxygen vacancies was 0.8 eV off."}}, "run_times": {"this_property": ["Our DFT code, r²SCAN single point (10 atoms, 4×4×4 k-mesh): 9 s on 4 vCPUs (AMD EPYC).", "Our DFT code, HSE06 single point with band energies (10 atoms, 3×3×3 k-mesh, bands at 5 k-points): 32 s on 16 vCPUs (AMD EPYC).", "Our DFT code, r²SCAN single point with band energies (10 atoms, 5×5×5 k-mesh, bands at 4 k-points): 13 s on 4 vCPUs (AMD EPYC).", "Our DFT code, r²SCAN DFPT Γ-point phonons, permittivity and Born charges with their ground state (10 atoms, 4×4×4 k-mesh, further k-points of its own for the field's response): 24 s on 16 vCPUs (AMD EPYC).", "pydefect, finite-size charge corrections, 40 runs: 2 to 4 s each on 4 vCPUs, summing to 89 s.", "Its runs, timed or not, include those on the perfect crystal, and any on an element, but not those behind its hull of competing phases."]}}